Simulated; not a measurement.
{"formula": "LaSbTe", "space_group": "P4/nmm", "property": "plasma frequency and Fermi velocity", "method": {"name": "r²SCAN+rVV10", "program": "The DFT code and BoltzTraP2 26.3.1", "known_error": "In our tests on 28 metals, its plasma frequencies missed the measured ones by 13% in the median and were mostly too high, most of all in the magnets Fe and FeSn, at 1.7 and 2.6 times the measured."}, "caution": "Some of these results are doubtful; see the notes after them.", "values": {"plasma_frequency_eV": null, "rms_fermi_velocity_1e5_m_per_s": null, "resistivity_times_mean_free_path_1e-16_ohm_m2": null}, "structure": {"origin_choice": 2, "cell": {"a": 4.397, "c": 9.638}, "sites": [["La", "2c", 0.25, 0.25, 0.2774], ["Sb", "2a", 0.75, 0.25, 0], ["Te", "2c", 0.25, 0.25, 0.6273]], "relaxed_in": "r²SCAN+rVV10", "starting_structure": "a calculated one from the Materials Project"}, "ground_state": {"method": "r²SCAN+rVV10", "program": "dft", "energy_above_hull_meV_per_atom": 0, "magnetic_order": "none"}, "notes_on_the_results": {"notes": ["BoltzTraP2 interpolated the bands from 1771 irreducible k-points. The sums over the Fermi surface are at 300 K, without spin–orbit coupling. The plasma frequency is Drude's, unscreened. All electrons are taken to have one mean free path λ, which isn't calculated. Correlations that make electrons heavier are left out. The figures below failed a check, so they are only a guide, and aren't given as values.", "The plasma frequency is 4.06 eV in the ab plane and 1.56 along c, with a root mean square of 3.43. The root-mean-square velocity is 7.83 × 10⁵ m/s.", "The resistivity times λ is 32.4 × 10⁻¹⁶ Ω m² in the ab plane and 80.7 along c, with a harmonic mean of 40.5.", "These figures aren't settled: between the two densest k-meshes that were used, the lowest, the middle and the highest plasma frequency differ by 0.05, 0.39 and 0.39 eV, and their root mean square by 9%.", "These figures fail our check of the slopes at some points, where the interpolated ones are about 17% too shallow."]}, "run_times": {"this_property": ["r²SCAN+rVV10 single point with band energies (6 atoms, 256 k-points, bands at 50 k-points): 10 s on 4 vCPUs (AMD EPYC).", "r²SCAN+rVV10 single point with band energies, 8 runs (6 atoms, 256 k-points): from 8 s (bands at 288 k-points) to 27 s (bands at 1,771 k-points) on 16 vCPUs, summing to 1.9 min.", "BoltzTraP2, band interpolation and Boltzmann transport, 5 runs (6 atoms, 4 bands): from 6 s (50 irreducible k-points) to 22 s (1,771 irreducible k-points) on 4 vCPUs (Intel Xeon), summing to 51 s.", "Together these used 35 vCPU-minutes."]}}